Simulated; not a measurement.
{"fragment": "cyclo[C(C(CH2)(CH3))CHCHC(CH3)(O)CHCH]", "formula": "C10H12O", "face": "Ru(10-11)", "about": "Part of a network of reactions for the thermal atomic layer deposition of Ru on itself. The slab was cut from the crystal at rev-vdW-DF2's lattice (a = 2.711, c = 4.276 Å), and is 6.5 Å thick, with its lowest 50% of atoms held. In rev-vdW-DF2 its surface energy is 10% above that of the lowest face that was tried, (0001). In rev-vdW-DF2's tests of this slab with Cl, CO and an adatom, a finer k-mesh than the energies' moved an energy of adsorption by up to 0.02 eV (1.0%), a wider cell (where the site was the same) by 0.008 eV (0.4%), and more held layers by 0.09 eV (4.8%), where the percentages are of those energies' mean size.", "method": "Plane-wave PAW DFT. rev-vdW-DF2 made the structures and vibrations, from starts that learned potentials proposed, and r²SCAN+rVV10, optB88-vdW and RPBE are single points on those structures. optB88-vdW is close kin to rev-vdW-DF2, so their agreement shows little, and RPBE has no dispersion, so it binds large fragments too weakly. A star marks what is adsorbed. Each fragment is alone in its cell on a clean face, where a film that grows is crowded and rough. Energies are electronic, with no zero-point energy unless they say so. The slab is Ru96, with its lowest 48 atoms held, in a cell of 1.59 nm² by 25 Å, with a dipole correction. Its k-mesh is 2×2 shifted for structures and 2×2 shifted for energies, which are extrapolated from a Gaussian smearing of 0.2 eV. Each energy had a search for lower electronic states. rev-vdW-DF2's also tested for a magnet, and the other methods have spin only where it found one. Free molecules and solids were relaxed in rev-vdW-DF2 too, in cells and meshes of their own, and each method has one cutoff for them and the slab. Atoms count as bonded within 1.22 times the sum of their covalent radii plus 0.1 Å, and hollows of different stacking aren't told apart. Wavenumbers are with the slab held still, so by the reduced mass the stretch of a bond to one of its atoms is too low, by up to about half where that atom is much the lighter.", "search": "The learned potential PET-MAD relaxed 112 starts, which were made by docking it at random sites. It then tried 96 changes to the lowest. Another learned potential relaxed 144 more starts. DFT relaxed 4 of the proposed structures.", "known_errors": ["Against 9 binding energies of H, O and small molecules on Ru, Rh and Ir, derived from measurements, the mean absolute error was 0.33 eV (29% of the mean size) in rev-vdW-DF2, 0.49 (43%) in r²SCAN+rVV10, 0.33 (29%) in optB88-vdW and 0.29 (25%) in RPBE. In rev-vdW-DF2, all of them were too strong. RPBE's error is mostly that of NH₃ and two alkanes, which it binds too weakly or not at all. In rev-vdW-DF2, 7 differences between them of over 0.2 eV (0.61 on average) were 25% off, and 100% had the right sign. So rev-vdW-DF2 missed our pass mark (0.2 eV and 25%, with differences under 50% off and 85% right in sign). Trends between faces are barely tested. No measured case had a halogen, a precursor or a large ligand, or was on Mo or a compound.", "A random 75 early fragments were searched again, about three times as hard and from another seed. In rev-vdW-DF2 that found a state over 0.1 eV lower (3% of a mean formation energy) in 6 of them, by at most 0.8 eV. The larger ones among them had had about 50 to 65 starts on PET-MAD, where later ones have 112."], "first_starts_that_became_something_else_on_PET-MAD": {"CH3C(CH2)C(CHCH)CHCHC(CH3)O*": 11, "[CH2][C]([CH3])[C]1[CH][CH][C]2([CH3])[O][CH]2[CH]1*": 7, "cyclo[C(C(CH2)(CH3))CCHC(CH3)(O)CHCH]* + H*": 6, "cyclo[C(C(CH2)(CH3))CHCC(CH3)(O)CHCH]* + H*": 6, "others": 10}, "formation_energy_eV": {"reaction": "10 CH4(g) + H2O(g) → cyclo[C(C(CH2)(CH3))CHCHC(CH3)(O)CHCH]* + 15 H2(g)", "rev-vdW-DF2": 6.46, "r²SCAN+rVV10": 7.3, "optB88-vdW": 6.56, "RPBE": 10.81, "range": "4.35 eV, 56% of their mean size (0.84 eV without RPBE)", "signs": "agree"}, "in_rev-vdW-DF2": {"bonded": "C to 1 Ru (×6); C to 2 Ru; O to 2 Ru", "bonds_to_the_slab_Å": {"C1–Ru(s)": [2.18], "C4–Ru(s)": [2.31], "C9–Ru(s)": [2.19], "C10–Ru(s)": [2.27], "C12–Ru(s)": [2.13, 2.52], "O19–Ru(s)": [2.03, 2.21], "C20–Ru(s)": [2.23], "C22–Ru(s)": [2.3]}, "own_bonds_Å": {"C1–C4": 1.47, "C4–C5": 1.51, "C4–C9": 1.45, "C9–C10": 1.47, "C10–C12": 1.45, "C12–C14": 1.52, "C14–C15": 1.53, "C14–O19": 1.46, "C14–C20": 1.53, "C9–C22": 1.47, "C20–C22": 1.43}, "bader_charge_e": -1.1, "bader_charges_e": {"C1": -0.17, "C4": -0.07, "C5": 0.03, "C9": -0.09, "C10": -0.15, "C12": -0.17, "C14": 0.48, "C15": 0.02, "O19": -0.96, "C20": -0.13, "C22": -0.11}, "work_function_eV": {"clean": 5.2, "with_it": 4.41}, "d_band_centre_of_the_bonded_atoms_when_clean_eV": -1.37, "largest_move_of_a_slab_atom_Å": 0.17, "wavenumbers_cm-1": "77 100 119 167 191 203 218 242 269 295 318 345 348 365 410 452 454 469 518 530 543 567 587 625 648 702 782 816 825 844 870 899 916 928 975 997 1011 1022 1037 1062 1078 1110 1174 1200 1236 1271 1297 1336 1339 1348 1354 1407 1413 1425 1432 1434 1440 2586 2854 2904 2936 2951 2978 3009 3010 3016 3017 3021 3091", "poses_and_their_eV_above_it_on_the_structures_mesh": [["C to 1 Ru (×6); C to 2 Ru; O to 2 Ru", 0.0], ["C to 2 Ru (×3); C to 1 Ru (×4); O to 2 Ru", 0.1], ["C to 1 Ru (×5); C to 2 Ru (×2); O to 2 Ru", 0.1]], "structure_Å": "C1 0.00 0.00 2.13; H2 -0.01 -0.97 2.64; H3 -0.91 0.57 2.37; C4 1.28 0.70 2.23; C5 2.41 -0.07 2.90; H6 2.33 0.04 3.99; H7 3.41 0.25 2.59; H8 2.32 -1.14 2.66; C9 1.40 2.13 2.06; C10 0.24 2.97 1.72; H11 -0.77 2.54 1.88; C12 0.30 4.42 1.69; H13 -0.67 4.92 1.98; C14 1.51 5.15 2.26; C15 1.27 5.57 3.71; H16 0.41 6.24 3.76; H17 1.08 4.68 4.34; H18 2.15 6.10 4.10; O19 1.75 6.38 1.51; C20 2.76 4.26 2.14; H21 3.63 4.71 2.62; C22 2.67 2.84 2.20; H23 3.51 2.29 2.63; Ru(s) -0.05 -0.74 0.08; Ru(s) 1.73 1.32 0.06; Ru(s) 0.77 3.83 -0.31; Ru(s) -1.26 5.50 0.03; Ru(s) 2.54 5.97 -0.31; Ru(s) 0.53 7.60 0.14; Ru(s) 3.42 3.53 0.14"}, "run_times": ["a search for a fragment's poses with the learned potential PET-MAD (119 atoms): 899 s on 16 vCPUs (AMD EPYC).", "relaxations with a learned potential, and not DFT (119 atoms): 33 s on one shared H100.", "rev-vdW-DF2 relaxation of a slab, 5 runs (96 to 119 atoms): 107 to 667 s each on 16 vCPUs (AMD EPYC, Intel Xeon).", "rev-vdW-DF2 single point on a slab, with a search for lower electronic states, 3 runs (96 to 119 atoms): 45 to 2,822 s each on 16 vCPUs (AMD EPYC, Intel Xeon).", "r²SCAN+rVV10 single point on a slab, with a search for lower electronic states, 2 runs (96 to 119 atoms): 259 to 422 s each on 16 vCPUs (AMD EPYC, Intel Xeon).", "optB88-vdW single point on a slab, with a search for lower electronic states, 2 runs (96 to 119 atoms): 58 to 90 s each on 16 vCPUs (AMD EPYC).", "RPBE single point on a slab, with a search for lower electronic states, 2 runs (96 to 119 atoms): 39 to 62 s each on 16 vCPUs (AMD EPYC).", "rev-vdW-DF2 force constants of an adsorbate by finite differences in the DFT code, 4 runs (119 atoms): 1,172 to 3,915 s each on 16 vCPUs (AMD EPYC, Intel Xeon)."]}